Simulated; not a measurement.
{"formula": "Ba4SnTe5", "space_group": "I4/mmm", "property": "band gap", "method": {"name": "HSE06, without phonons or spin–orbit coupling, but for the values that name the coupling", "program": "dft", "known_error": "In our tests on 150 semiconductors to which it gave 1 to 4 eV, HSE06 missed the measured gap by 0.3 eV on average, and was up to about 1 eV too narrow in ionic ones."}, "notes": ["The change that spin–orbit coupling makes to the gap is from HSE06 made self-consistent with it.", "In our tests on 16 gaps under 4 eV, HSE06 with the coupling was 0.2 eV narrower than measured on average, and it can be 1 eV narrower in an ionic crystal.", "Coordinates of k are in the reciprocal axes of the conventional cell."], "values": {"band_gap_eV": 1.41, "gap_type": "direct", "valence_top_at": "zone-boundary point k = (0.5, 0, 0.5)", "conduction_bottom_at": "zone-boundary point k = (0.5, 0, 0.5)", "least_direct_gap_eV": 1.41, "band_gap_with_spin_orbit_eV": 1.26, "least_direct_gap_with_spin_orbit_eV": 1.26}, "structure": {"cell": {"a": 4.884, "c": 34.498}, "sites": [["Ba", "4e", 0, 0, 0.1985], ["Ba", "4e", 0, 0, 0.4023], ["Sn", "2a", 0, 0, 0], ["Te", "2b", 0, 0, 0.5], ["Te", "4e", 0, 0, 0.0953], ["Te", "4e", 0, 0, 0.3003]], "relaxed_in": "r²SCAN+rVV10", "starting_structure": "a calculated one from the Alexandria database"}, "ground_state": {"method": "r²SCAN+rVV10", "program": "dft", "energy_above_hull_meV_per_atom": 48, "band_gap_eV": 1.18, "band_gap_with_spin_orbit_eV": 1.04, "magnetic_order": "none"}, "notes_on_the_results": {"notes": ["The remaining notes are on the crystal's structure and ground state.", "Another structure of this formula, one from Alexandria in space group I4, lies 14 meV per atom below the crystal."]}, "run_times": {"this_property": ["HSE06 single point with band energies, 2 runs (10 atoms): 18 s (25 k-points, bands at 1 k-point) and 27 s (49 k-points, bands at 4 k-points) on 16 vCPUs (AMD EPYC).", "HSE06+SOC single point with band energies (10 atoms, 25 k-points, bands at 1 k-point): 69 s on 32 vCPUs (AMD EPYC).", "Together these used 49 vCPU-minutes."]}}